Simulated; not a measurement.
{"step": "NiCp(NO)* → Ni(Cp)* + NO*", "covered_by": "CH3*, 6 in the cell, or 5.2 a nm²", "abbreviations": {"Cp": "cyclopentadienyl, C5H5"}, "face": "NiSi₂(111)", "about": "Part of a network of reactions for the thermal atomic layer deposition of NiSi2 on itself. The slab was cut from the crystal at rev-vdW-DF2's lattice (a = 5.437 Å), and is 10.9 Å thick, with its lowest 50% of atoms held and Si outermost. In rev-vdW-DF2 it had the lowest surface energy of 18 endings of 9 low-index faces that aren't polar, each in its smallest cell, at chemical potentials midway between those of the film's equilibria with its two neighbouring solids. In rev-vdW-DF2's tests of this slab with Cl, CO and an adatom, a finer k-mesh than the energies' moved an energy of adsorption by up to 0.02 eV (2.5%), a wider cell (where the site was the same) by 0.009 eV (1.1%), and more held layers by 0.01 eV (1.2%), where the percentages are of those energies' mean size.", "method": "Plane-wave PAW DFT in our DFT code. rev-vdW-DF2 made the structures and vibrations, from starts that learned potentials proposed, and r²SCAN+rVV10, optB88-vdW and RPBE are single points on those structures. optB88-vdW is close kin to rev-vdW-DF2, so their agreement shows little. RPBE has no dispersion, so it binds large fragments too weakly, to the slab and to each other. A star marks what is adsorbed. Energies are electronic, with no zero-point energy unless they say so. PET-MAD ran with D3 dispersion. The slab is Ni36Si72, with its lowest 54 atoms held, in a cell of 1.15 nm² by 27.5 Å, with a dipole correction. Its k-mesh is 2×2 shifted for structures and 3×3 shifted for energies, which are extrapolated from a Gaussian smearing of 0.2 eV. Each energy had a search for lower electronic states. rev-vdW-DF2's also tested for a magnet, and the other methods have spin only where it found one. In a bond or a structure the slab's atoms are marked (s) and the layer's (l), and z is from the slab's highest atom under the layer alone. Atoms count as bonded within 1.22 times the sum of their covalent radii plus 0.1 Å, and hollows of different stacking aren't told apart. Wavenumbers are with the slab held still, so by the reduced mass the stretch of a bond to one of its atoms is too low, by up to about half where that atom is much the lighter. The layer is held still too, so the stretch of a heavy atom's bond to one of its light atoms can be several times too low. The layer's copies are spectators, and whatever the equation names is added to them. Every structure has that same count, which stay whole on the slab but are arranged anew, and its energy is taken against the layer alone, as its own search arranged it, which needn't be the lowest way. What is added can squeeze the spectators into the rest of a small cell, which can cost more than on a wide face at this coverage. Only a metal atom that is added, bare or in a complex, may bond to spectators, and not if one of its ligands is their like. Any other bond to one counts as another species, and so as another step. Whether such a layer would form, or last at a process's temperature, isn't tested here. Each reactant and product is at its lowest found, in a cell of its own with the whole layer. But NiCp(NO)* was sought by landing the free molecule, so a lower form may lie behind a barrier. A path may pass through such a form, and the values still count from the given one.", "the_layer_alone_in_rev-vdW-DF2": {"copies_by_their_bonds": {"C to 1 Si": 6}}, "search": "The learned potential PET-MAD began 18 scans and 40 guesses with the bonds half made, tried tops in 80 further arrangements of the spectators, and refined the lowest. DFT tried 3 of its lowest paths, and a lower one may exist. Moves between sites, of the spectators too, are taken to be faster than the step.", "known_errors": ["Against 15 barriers of small molecules on Ru, Rh, Ir and NiAl, derived from measurements (three are those of functionals that match molecular beams, one of them RPBE), the mean absolute error was 0.41 eV (46% of the mean size) in rev-vdW-DF2, 0.50 (55%) in r²SCAN+rVV10, 0.35 (39%) in optB88-vdW and 0.16 (18%) in RPBE. On average rev-vdW-DF2 put the 7 from the gas 0.56 eV (77%) too low, the 5 splittings on the surface 0.29 eV (31%) too low and the 3 recombinations 0.28 eV (22%) too high. In rev-vdW-DF2, 29 differences between them of over 0.2 eV (0.87 on average) were 58% off, and 86% had the right sign. So rev-vdW-DF2 missed our pass mark (0.2 eV and 25%, with differences under 50% off and 85% right in sign). RPBE met it. Trends between faces are barely tested. No measured case had a halogen, a precursor or a large ligand, or was on Mo or a silicide.", "In all 26 whole reactions that were checked against tabulated enthalpies (of metal halides, carbonyls and RuO₄), all four methods put the way from the gaseous precursor to the film too far uphill, by a mean 1.6 to 1.9 eV a molecule (47% to 57% of the mean size). Their spread doesn't show this error, and how it's shared among the steps is unknown.", "That check is of clean faces. Among spectators only two values were checked, water's binding among O on Ru and CO's barrier to burning among O on Rh (with 0.44 of a layer, against the measured 0.5), and the mean absolute error was 0.18 eV (20% of the mean size) in rev-vdW-DF2, 0.33 (37%) in r²SCAN+rVV10, 0.18 (21%) in optB88-vdW and 0.27 (30%) in RPBE. These are too few for a pass.", "A lower arrangement may exist. A fragment that is no step's reactant has seldom had such a start.", "Of 161 random states and tops on covered faces, a search twice as long from another seed found one lower by over 0.1 eV for 29 (18%), by 1.12 eV at most, and only a higher one for 25. It found one for 1 of the 2 that had none.", "In 14 random cases with no spin in the narrower cells, VASP's r²SCAN+rVV10 gave the saddles' heights over their two ends within 0.008 eV of this program's on average (1.0% of their mean size), and 0.04 eV at worst."], "outcome": "The top is a saddle that was converged on DFT's forces, with a negative curvature along its mode. DFT relaxations from its two sides gave the structures before and after it. Those could stop at 0.05 eV/Å, so either may be a shelf and no true minimum.", "top_above_the_reactants_eV": {"covered": {"rev-vdW-DF2": 0.56, "r²SCAN+rVV10": 0.64, "optB88-vdW": 0.6, "RPBE": 0.45, "range": "0.19 eV, 34% of their mean size (0.08 eV without RPBE)"}, "clean": {"rev-vdW-DF2": 0.45, "r²SCAN+rVV10": 0.51, "optB88-vdW": 0.55, "RPBE": 0.41}}, "top_above_the_free_molecule_eV": {"covered": {"rev-vdW-DF2": -0.45, "r²SCAN+rVV10": -0.69, "optB88-vdW": -0.62, "RPBE": 1.26, "range": "1.95 eV, 258% of their mean size (0.24 eV without RPBE)", "signs": "differ, but only by RPBE's"}, "clean": {"rev-vdW-DF2": -1.09, "r²SCAN+rVV10": -1.33, "optB88-vdW": -1.16, "RPBE": 0.22}}, "rise_of_the_top_from_the_clean_face_eV": {"rev-vdW-DF2": 0.64, "r²SCAN+rVV10": 0.64, "optB88-vdW": 0.55, "RPBE": 1.04, "range": "0.49 eV, 68% of their mean size (0.09 eV without RPBE)", "signs": "agree"}, "entrance": "PET-MAD pressed the molecule through the layer onto the slab and lifted it off in several ways, and DFT relaxed only the highest point of the lowest one or two, with the height of its centre held and springs that keep its bonds from stretching far, which can raise it. A point whose layer then moved by over 0.8 Å is passed over, so the easiest way in may be lower. It lay 3.0 Å from the slab, and at -0.28 eV against the free molecule in rev-vdW-DF2. So no clear barrier over the gas was seen, but the potential may hide one further in. The layer moved by up to 0.5 Å in that relaxation, so a point further in may lie higher.", "rates": {"about": "By transition-state theory, at kT/h over the highest in free energy of the top and the two sides, with no tunnelling, diffusion or count of equivalent paths. Where two fragments meet, a constant is per site, and is to be multiplied by both coverages. The adsorbate's atoms vibrate harmonically on a rigid slab, with imaginary modes and those under 50 cm⁻¹ raised to that, which understates the entropy of what is loosely bound. They leave out the layer's own vibrations and the entropy of its arrangements. The products apart have no energy here, so no rise to them is counted.", "°C": [200, 300, 400], "forward": {"rev-vdW-DF2_zero_point_change_to_the_top_eV": -0.02, "rev-vdW-DF2_prefactor_over_the_top_at_300_°C_per_s": "3.5e+13", "log10_rate_constant_per_s": {"rev-vdW-DF2": [7.8, 8.8, 9.6], "r²SCAN+rVV10": [6.9, 8.1, 9.0], "optB88-vdW": [7.4, 8.5, 9.3], "RPBE": [8.9, 9.7, 10.4], "range": [2.0, 1.6, 1.4], "range_without_RPBE": [0.9, 0.7, 0.6]}}, "from_the_gas": {"about": "Of an ideal gas that is trapped at every collision, and then either leaves or takes this step, on 15 sites a nm². It assumes a free way to where the path begins, which may be a ready hole in the layer, so the real chance may be orders of magnitude lower.", "collisions_per_site_and_s_at_10_Pa": [6500.0, 5900.0, 5500.0], "log10_chance_per_collision_if_the_way_in_is_free": {"rev-vdW-DF2": [-0.2, -0.5, -0.9], "r²SCAN+rVV10": [0.0, 0.0, 0.0], "optB88-vdW": [0.0, 0.0, -0.1], "RPBE": [-17.9, -15.4, -13.6], "range": [17.9, 15.4, 13.6], "range_without_RPBE": [0.2, 0.5, 0.9]}}}, "in_rev-vdW-DF2": {"apart": {"NiCp(NO)*": "Ni to 1 Si; N to 1 Ni and 1 Si; O to 1 Si"}, "along_the_path": {"before": {"eV_against_the_top_on_the_structures_mesh": -0.35, "parting_Ni1–N12_Å": 1.85, "bonded": "Ni to 1 Ni and 1 Si; N to 1 Si"}, "top": {"eV_against_the_top_on_the_structures_mesh": 0.0, "parting_Ni1–N12_Å": 2.45, "bonded": "Ni to 1 Ni and 2 Si; N to 1 Si"}, "after": {"eV_against_the_top_on_the_structures_mesh": -0.63, "parting_Ni1–N12_Å": 3.39, "bonded": "Ni to 1 Ni and 2 Si; N to 1 Ni and 1 Si"}}, "at_the_top": {"bonds_to_the_slab_Å": {"Ni1–Si(s)": [2.44, 2.51], "Ni1–Ni(s)": [2.49], "N12–Si(s)": [1.8]}, "own_bonds_Å": {"Ni1–C2": 2.2, "Ni1–C4": 2.19, "C2–C4": 1.43, "Ni1–C6": 2.14, "C4–C6": 1.43, "Ni1–C8": 2.12, "C6–C8": 1.43, "Ni1–C10": 2.15, "C2–C10": 1.42, "C8–C10": 1.43, "N12–O13": 1.23}, "bader_charge_e": -0.85, "bader_charges_e": {"Ni1": 0.28, "C2": -0.11, "C4": -0.1, "C6": -0.1, "C8": -0.1, "C10": -0.09, "N12": -0.47, "O13": -0.46}, "work_function_eV": {"the_layer_alone": 4.17, "with_it": 4.16}, "moment_of_the_cell_μB": 0.43, "wavenumbers_cm-1": "132i 60 77 81 105 117 129 188 226 238 247 296 316 430 550 557 758 789 797 810 811 859 891 995 1005 1040 1051 1114 1247 1313 1326 1363 1404 1415 3132 3133 3146 3158 3199", "to_the_nearest_spectators_Å": ["H5–C(l) 2.47", "O13–H(l) 2.49", "O13–H(l) 2.60"], "structure_Å": "Ni1 0.00 0.00 1.56; C2 -1.10 -1.10 3.12; H3 -1.59 -2.07 3.01; C4 -1.72 0.17 2.91; H5 -2.74 0.32 2.60; C6 -0.75 1.18 3.18; H7 -0.90 2.25 3.13; C8 0.47 0.53 3.55; H9 1.41 1.01 3.83; C10 0.24 -0.88 3.51; H11 0.99 -1.64 3.73; N12 2.37 -0.64 1.57; O13 2.97 -1.04 2.56; Ni(s) 0.31 -0.20 -0.90; Si(s) 0.24 1.94 0.09; Si(s) -1.59 -1.19 0.02; Si(s) 2.19 -1.27 -0.11; C(l) -3.91 2.38 1.90; H(l) 5.30 -1.89 2.31; H(l) 3.73 -3.51 2.24"}}, "notes": ["The two faces' tops are bound in unlike ways, so their difference includes a change of path.", "In RPBE the reactant lies above the free molecule at this structure, so barriers and rates from that state mean little there."], "run_times": ["a search for a fragment's layers with the learned potential PET-MAD (180 atoms): 7,710 s on 16 vCPUs (AMD EPYC).", "anneals by molecular dynamics, and relaxations with a learned potential, and not DFT (132 atoms): 97 s on one shared H100.", "relaxations with a learned potential, and not DFT (132 atoms): 1 s on one shared H100.", "rev-vdW-DF2 relaxation of a slab in our DFT code, 3 runs (132 atoms): 87 to 113 s each on 16 vCPUs (AMD EPYC).", "rev-vdW-DF2 single point on a slab in our DFT code, with a search for lower electronic states, 2 runs (132 atoms): 97 to 458 s each on 16 vCPUs (AMD EPYC, Intel Xeon).", "a search for a fragment's poses with the learned potential PET-MAD (121 atoms): 2,072 s on 16 vCPUs (Intel Xeon).", "a search for a step's saddles with the learned potential PET-MAD, 2 runs (121 to 145 atoms): 2,191 to 2,656 s each on 16 vCPUs (AMD EPYC).", "a search for a fragment's poses among spectators with the learned potential PET-MAD (145 atoms): 1,542 s on 16 vCPUs (AMD EPYC).", "rev-vdW-DF2 search for a saddle and its ends in our DFT code, with the learned potential PET-MAD choosing the steps (145 atoms): 7,916 s on 16 vCPUs (Intel Xeon).", "r²SCAN+rVV10 single point on a slab in our DFT code, with a search for lower electronic states (132 atoms): 200 s on 16 vCPUs (AMD EPYC).", "optB88-vdW single point on a slab in our DFT code, with a search for lower electronic states (132 atoms): 85 s on 16 vCPUs (AMD EPYC).", "RPBE single point on a slab in our DFT code, with a search for lower electronic states (132 atoms): 65 s on 16 vCPUs (AMD EPYC).", "rev-vdW-DF2 single point on a slab in our DFT code, with a search for lower electronic states (145 atoms): 1,678 s on 32 vCPUs (Intel Xeon).", "r²SCAN+rVV10 single point on a slab in our DFT code, with a search for lower electronic states (145 atoms): 380 s on 32 vCPUs (AMD EPYC).", "optB88-vdW single point on a slab in our DFT code, with a search for lower electronic states (145 atoms): 1,173 s on 32 vCPUs (Intel Xeon).", "RPBE single point on a slab in our DFT code, with a search for lower electronic states (145 atoms): 239 s on 32 vCPUs (AMD EPYC).", "rev-vdW-DF2 force constants of an adsorbate by finite differences in our DFT code, 3 runs (145 atoms): 1,144 to 3,820 s each on 16 vCPUs (Intel Xeon)."]}